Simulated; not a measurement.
{"material": "amorphous SiO₂/largely crystalline HfO₂ with an oxide layer of 75% Sm and 25% Ga", "family": "dipole layers between amorphous silica and largely crystalline hafnia", "design": {"dopant": "Sm", "codopant": "Ga", "share": 25}, "added_cations_1e14_per_cm2": {"Ga": 1.81, "Sm": 5.44}, "method": "Learned potentials made this structure. NEP89 quenched the two films, and PET-MAD relaxed them, and then, with every mass set to 25 u, melted the middle of the stack at 5000 K, held it at 3200 K for 4.5 ps, cooled it to 1400 K in 9 ps and then to 100 K, and relaxed it. r²SCAN in our DFT code at 500 eV (PAW, Γ point, dipole correction) then relaxed it for up to 12 steps, towards 0.12 eV/Å. Atoms tagged 0 stayed where the potentials put them, and those tagged 2 moved as one body. The undoped stacks' and crystalline oxides' values were calculated beforehand in our DFT code, with the same PAW files. A threshold shift is the vacuum step of a blank, which is the same stack with a layer of HfO₂, less this stack's. The learned potential is poor for open 4f shells, so it melted Y in place of Sm, and only the DFT relaxation tells the two apart. There Sm is trivalent, with its 4f electrons held in the core, so their levels are left out of the gap.", "check_against_measurements": "This method missed its check: for six elements, differences between mean shifts were 0.32 V off, where 0.25 was allowed and predicting no change gives 0.44. That supports a large change's direction, and not its size. The other quantities are unchecked. No measured shift was compared for Ga. No measured shift was compared for Sm.", "limits": "There is no silicon channel, gate metal or fixed charge, and the layer was put at the interface by hand. The potentials have no explicit long-range electrostatics. PET-MAD's energies favour large dipoles more than r²SCAN's do, so it probably exaggerates differences between layers. The slab's free faces can set its gap. The melt's height is fixed by an assumed volume for each oxide, which the added thickness mostly repeats.", "note": "This is one small glass. Its step scatters from glass to glass by 0.6 to 1.2 V, depending on the layer, so only the mean of many is a prediction. A state's shares are as our DFT code divides it among the atoms, and another division would give other shares.", "caution": "Some of these results are doubtful; see the notes after them.", "zero_of_the_shifts": "The blank only adds HfO₂ to HfO₂, which should shift nothing, yet its vacuum step lies 0.26 ± 0.05 V from that of the stack with no layer, for an unknown cause. So the zero of these shifts is unsure by about that much, and those from the blank were mostly more negative than the measured ones.", "threshold_shift_of_all_cells_V": {"mean": -0.354, "standard_error": 0.072, "cells": 126, "mean_from_the_stack_with_no_layer": -0.102}, "r2SCAN": {"vacuum_step_hafnia_less_silica_eV": -1.836, "slab_gap_eV": 4.004, "highest_filled_state_shares": {"Si": 0.03, "O": 0.95, "Hf": 0.0, "Ga": 0.0, "Sm": 0.02}, "lowest_empty_state_shares": {"Si": 0.0, "O": 0.42, "Hf": 0.56, "Ga": 0.0, "Sm": 0.02}, "threshold_shift_V": 0.44, "largest_force_left_eV_per_angstrom": 0.422, "dopants": {"Ga": {"effective_coordination_number": 4.7, "oxygen_bond_angstrom": 1.919, "share_of_its_oxygens_on_Si": 0.56, "share_of_its_oxygens_on_Hf": 0.56}, "Sm": {"effective_coordination_number": 5.42, "oxygen_bond_angstrom": 2.348, "share_of_its_oxygens_on_Si": 0.47, "share_of_its_oxygens_on_Hf": 0.53}}, "Si_O_Si_bridges": 40, "oxygens_on_one_Si": 16, "O_O_bonds": 0}, "structure_from_the_learned_potentials": {"cell_angstrom": [10.5, 10.5, 29.0], "elements": "Si O O Si O O O O O O O O O O Si O O O O Si O Si O Si O O O Si O O Si O Si Si O O O O O Si O O Si Si Si Si Si O O O O O O Si Si O O O Si Si Si Si O O O O O O Si Si O O O O Hf O O Hf Hf O O Hf O O O O O Hf Hf O O Hf Hf O O Hf O O O O O Hf O O O Hf Hf Hf O O Hf O O O Hf O O O O O O O O Hf O Hf Hf Hf Hf O O O O O O O O Hf Hf Hf Hf O O O O O Ga O O O O O O Sm Sm Sm Ga Sm O O Sm O Sm O", "tags": "10011111001101001000000010101101100110010001010000011001001111001111100122122122222111111222112121112121222112121222112211221121211122121222111111111111111111111111", "positions_angstrom": [[5.349, 4.818, 9.856], [6.033, 1.217, 6.355], [3.886, 8.082, 8.67], [2.683, 1.006, 12.977], [9.456, 7.579, 10.626], [3.552, 5.34, 13.159], [10.42, 0.64, 9.693], [5.97, 5.862, 11.005], [4.447, 2.524, 8.081], [1.002, 2.716, 5.318], [1.334, 0.725, 12.106], [8.246, 2.086, 11.367], [8.086, 0.843, 8.04], [1.494, 7.682, 9.815], [3.244, 1.565, 8.611], [6.092, 9.52, 7.887], [9.872, 1.875, 15.733], [9.304, 9.105, 8.089], [6.905, 5.936, 6.083], [1.547, 9.244, 5.921], [5.449, 5.414, 8.334], [9.769, 4.477, 8.55], [0.288, 3.91, 7.45], [2.596, 6.413, 6.044], [5.711, 8.625, 12.802], [10.462, 9.365, 5.642], [8.104, 10.126, 10.382], [6.982, 0.121, 7.057], [7.444, 6.504, 13.17], [6.387, 3.528, 9.977], [2.14, 1.703, 5.932], [0.602, 2.989, 11.045], [6.942, 5.301, 12.231], [4.805, 9.402, 8.858], [7.857, 9.764, 5.988], [8.92, 3.332, 9.242], [8.238, 4.669, 11.457], [8.753, 5.523, 7.86], [1.642, 5.239, 5.446], [0.974, 1.492, 10.678], [5.622, 3.816, 6.182], [9.032, 7.354, 6.026], [8.516, 5.862, 6.296], [7.777, 0.617, 11.735], [4.952, 2.414, 6.53], [0.694, 7.036, 13.672], [9.152, 8.893, 6.454], [4.192, 6.049, 6.025], [2.104, 0.169, 5.38], [2.278, 7.878, 5.339], [9.487, 4.816, 5.435], [2.518, 1.66, 10.038], [8.457, 10.298, 12.902], [5.515, 5.344, 6.698], [2.284, 7.912, 8.422], [5.185, 9.422, 10.406], [2.138, 6.531, 7.6], [2.01, 1.713, 7.569], [9.057, 10.442, 9.059], [0.298, 6.791, 10.499], [0.503, 2.726, 16.501], [7.921, 3.395, 10.506], [3.814, 0.082, 8.448], [1.738, 9.137, 7.525], [0.182, 5.365, 9.679], [9.764, 7.816, 13.741], [3.836, 4.483, 10.243], [3.745, 10.387, 12.484], [5.18, 9.889, 11.956], [0.465, 4.179, 5.86], [3.65, 2.209, 5.583], [6.213, 4.11, 13.058], [7.221, 9.92, 23.616], [1.973, 2.909, 23.633], [7.873, 7.823, 19.12], [1.973, 9.914, 23.621], [4.416, 6.406, 23.682], [1.304, 1.202, 19.339], [5.846, 2.909, 22.142], [9.66, 2.913, 23.679], [7.22, 2.916, 23.609], [0.6, 9.914, 22.15], [9.662, 6.416, 23.673], [0.589, 6.382, 20.048], [6.116, 8.389, 18.027], [6.776, 0.958, 18.024], [9.716, 1.019, 18.452], [5.277, 4.833, 16.365], [7.128, 4.618, 19.454], [1.973, 6.416, 23.632], [4.417, 2.904, 23.677], [0.602, 2.915, 22.158], [1.688, 7.912, 19.285], [3.563, 5.886, 16.127], [9.986, 4.664, 21.864], [5.747, 9.86, 16.696], [2.009, 8.162, 21.67], [8.35, 9.66, 19.631], [3.165, 1.976, 19.522], [4.349, 0.99, 16.86], [7.257, 8.163, 21.665], [10.27, 4.606, 19.178], [9.984, 8.165, 21.858], [8.675, 5.905, 19.463], [2.012, 4.666, 21.677], [8.515, 8.164, 23.247], [3.265, 1.156, 23.255], [4.881, 1.872, 18.653], [0.962, 9.797, 19.923], [7.259, 4.672, 21.66], [8.026, 1.118, 19.591], [4.416, 9.906, 23.68], [8.685, 7.661, 17.393], [9.662, 9.914, 23.672], [8.512, 1.164, 23.244], [7.256, 1.165, 21.658], [0.691, 2.982, 20.058], [6.087, 6.537, 19.935], [9.985, 1.167, 21.86], [4.729, 1.157, 21.858], [0.149, 9.636, 16.219], [4.614, 3.249, 15.211], [4.734, 4.66, 21.867], [3.265, 8.156, 23.255], [6.021, 2.885, 20.023], [1.66, 5.552, 16.436], [8.512, 4.664, 23.247], [4.736, 8.274, 19.513], [5.847, 9.91, 22.147], [6.08, 6.408, 15.415], [8.62, 3.248, 19.514], [1.719, 4.833, 18.342], [2.009, 1.169, 21.67], [4.733, 8.158, 21.864], [1.79, 3.421, 15.696], [7.222, 6.415, 23.626], [7.523, 9.702, 15.83], [0.603, 6.415, 22.155], [5.852, 6.41, 22.152], [3.268, 4.657, 23.26], [9.213, 0.23, 16.607], [5.448, 10.03, 20.085], [3.259, 9.078, 18.411], [3.335, 6.771, 19.728], [10.265, 4.022, 17.191], [6.164, 0.679, 11.97], [3.202, 2.105, 15.79], [0.908, 6.408, 12.066], [4.46, 3.73, 17.997], [0.545, 5.842, 14.775], [6.871, 4.74, 17.53], [4.445, 8.938, 15.578], [2.048, 7.867, 14.171], [8.135, 7.359, 15.371], [2.222, 9.185, 16.015], [4.424, 7.227, 14.076], [4.478, 3.787, 13.411], [2.172, 4.385, 11.525], [1.422, 7.389, 17.331], [1.5, 1.666, 17.351], [3.207, 4.544, 19.74], [2.545, 0.793, 14.618], [8.2, 8.296, 12.119], [3.196, 2.569, 12.758]]}, "structure_after_r2SCAN": {"cell_angstrom": [10.5, 10.5, 29.0], "elements": "Si O O Si O O O O O O O O O O Si O O O O Si O Si O Si O O O Si O O Si O Si Si O O O O O Si O O Si Si Si Si Si O O O O O O Si Si O O O Si Si Si Si O O O O O O Si Si O O O O Hf O O Hf Hf O O Hf O O O O O Hf Hf O O Hf Hf O O Hf O O O O O Hf O O O Hf Hf Hf O O Hf O O O Hf O O O O O O O O Hf O Hf Hf Hf Hf O O O O O O O O Hf Hf Hf Hf O O O O O Ga O O O O O O Sm Sm Sm Ga Sm O O Sm O Sm O", "tags": "10011111001101001000000010101101100110010001010000011001001111001111100122122122222111111222112121112121222112121222112211221121211122121222111111111111111111111111", "positions_angstrom": [[5.294, 4.705, 9.782], [6.033, 1.217, 6.355], [3.886, 8.082, 8.67], [2.604, 0.754, 12.892], [9.421, 7.504, 10.514], [3.463, 4.931, 13.128], [10.42, 0.547, 9.613], [5.822, 5.757, 10.968], [4.447, 2.524, 8.081], [1.002, 2.716, 5.318], [1.308, 0.403, 11.959], [8.183, 2.08, 11.366], [8.086, 0.843, 8.04], [1.488, 7.654, 9.809], [3.244, 1.565, 8.611], [6.092, 9.52, 7.887], [9.777, 1.513, 15.128], [9.304, 9.105, 8.089], [6.905, 5.936, 6.083], [1.547, 9.244, 5.921], [5.449, 5.414, 8.334], [9.769, 4.477, 8.55], [0.288, 3.91, 7.45], [2.596, 6.413, 6.044], [5.781, 8.544, 12.69], [10.462, 9.365, 5.642], [8.108, 10.142, 10.421], [6.982, 0.121, 7.057], [7.23, 6.352, 13.072], [6.388, 3.465, 9.884], [2.14, 1.703, 5.932], [0.409, 2.744, 11.155], [6.845, 5.136, 12.104], [4.805, 9.402, 8.858], [7.857, 9.764, 5.988], [8.934, 3.288, 9.193], [8.198, 4.653, 11.344], [8.753, 5.523, 7.86], [1.642, 5.239, 5.446], [0.925, 1.336, 10.65], [5.622, 3.816, 6.182], [9.032, 7.354, 6.026], [8.516, 5.862, 6.296], [7.756, 0.619, 11.784], [4.952, 2.414, 6.53], [0.582, 6.78, 13.556], [9.152, 8.893, 6.454], [4.192, 6.049, 6.025], [2.104, 0.169, 5.38], [2.278, 7.878, 5.339], [9.487, 4.816, 5.435], [2.438, 1.698, 9.999], [8.439, 10.337, 12.984], [5.515, 5.344, 6.698], [2.284, 7.912, 8.422], [5.24, 9.434, 10.376], [2.138, 6.531, 7.6], [2.01, 1.713, 7.569], [9.025, 10.416, 9.055], [0.28, 6.746, 10.44], [0.266, 2.331, 16.079], [7.913, 3.339, 10.428], [3.814, 0.082, 8.448], [1.738, 9.137, 7.525], [0.214, 5.285, 9.668], [9.693, 7.617, 13.572], [3.804, 4.293, 10.117], [3.714, 10.145, 12.466], [5.185, 9.822, 11.936], [0.465, 4.179, 5.86], [3.65, 2.209, 5.583], [6.149, 3.887, 12.851], [6.688, 9.338, 23.218], [1.44, 2.327, 23.236], [7.546, 7.247, 18.904], [1.44, 9.331, 23.224], [3.883, 5.824, 23.285], [0.851, 0.627, 18.908], [5.312, 2.327, 21.744], [9.127, 2.331, 23.282], [6.687, 2.334, 23.212], [0.067, 9.332, 21.752], [9.129, 5.834, 23.276], [0.078, 5.848, 19.666], [5.843, 7.821, 17.796], [6.435, 0.341, 17.804], [9.327, 0.384, 17.825], [5.058, 4.247, 16.008], [6.698, 3.957, 19.141], [1.439, 5.834, 23.234], [3.883, 2.322, 23.28], [0.069, 2.333, 21.761], [1.213, 7.366, 18.951], [3.441, 5.38, 16.286], [9.452, 4.082, 21.466], [5.69, 9.285, 16.415], [1.476, 7.579, 21.272], [8.035, 9.068, 19.481], [2.681, 1.34, 19.198], [4.037, 0.163, 16.682], [6.724, 7.581, 21.267], [9.864, 4.045, 18.805], [9.45, 7.583, 21.46], [8.208, 5.265, 19.119], [1.479, 4.084, 21.279], [7.982, 7.582, 22.849], [2.732, 0.574, 22.857], [4.462, 0.884, 18.548], [0.463, 9.251, 19.55], [6.726, 4.089, 21.263], [7.844, 0.486, 19.167], [3.882, 9.324, 23.282], [8.524, 7.175, 17.287], [9.129, 9.332, 23.275], [7.979, 0.582, 22.846], [6.722, 0.582, 21.26], [0.182, 2.357, 19.652], [5.564, 5.858, 19.577], [9.451, 0.585, 21.462], [4.196, 0.575, 21.461], [-0.008, 9.17, 15.687], [4.537, 2.67, 14.853], [4.201, 4.078, 21.469], [2.731, 7.574, 22.858], [5.227, 2.488, 19.608], [1.505, 5.174, 16.166], [7.979, 4.082, 22.849], [4.294, 7.642, 19.122], [5.313, 9.328, 21.75], [6.017, 5.765, 15.208], [8.141, 2.586, 19.251], [1.288, 4.337, 17.982], [1.476, 0.586, 21.272], [4.199, 7.576, 21.467], [1.562, 3.128, 15.44], [6.689, 5.833, 23.228], [7.407, 9.103, 15.479], [0.07, 5.832, 21.757], [5.318, 5.828, 21.755], [2.734, 4.075, 22.862], [9.071, -0.2, 15.832], [4.843, 9.53, 19.647], [2.813, 8.544, 18.143], [2.871, 6.222, 19.377], [9.813, 3.421, 16.87], [6.136, 0.64, 12.028], [3.095, 1.811, 15.851], [0.846, 6.268, 11.964], [3.923, 2.718, 17.359], [0.173, 5.548, 14.587], [6.483, 3.91, 17.238], [4.391, 8.346, 15.345], [1.97, 7.409, 14.108], [8.315, 6.569, 15.206], [2.198, 8.967, 15.836], [4.598, 6.831, 13.735], [4.433, 3.368, 13.146], [2.044, 4.183, 11.386], [1.029, 6.932, 17.017], [1.191, 1.229, 16.976], [2.979, 3.882, 19.264], [2.416, 0.573, 14.506], [8.135, 8.253, 12.084], [3.106, 2.263, 12.511]]}, "notes_on_the_results": {"known_limit": "Where our DFT code holds a lanthanide's 4f shell in the core, it uses pslibrary's PAW files with an added f projector. That projector was set by agreement with VASP, so a repeat in VASP isn't wholly independent. "}, "run_times": ["melt and quench of 2 cells with the learned potential PET-MAD, 64 runs (164 atoms): 3,313 to 5,301 s each on 4 vCPUs (AMD EPYC, Intel Xeon).", "r²SCAN relaxation in our DFT code, 128 runs (164 atoms): 157 to 1,051 s each on 16 vCPUs (AMD EPYC, Intel Xeon).", "HSE06 single point in our DFT code, 4 runs (164 atoms): 526 to 1,251 s each on 16 vCPUs (AMD EPYC, Intel Xeon)."]}